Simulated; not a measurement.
{"formula": "SrCa2Zn3", "space_group": "P4/mmm", "property": "relaxed structure and formation energy", "method": {"name": "r²SCAN", "program": "dft", "known_error": "On alloys and other crystals with few anions or none in our tests, it missed measured formation enthalpies by 0.05 eV per atom and volumes by 1.5% on average. Its competing phases and elements may have used any of our builds. Put on one zero, their energies agreed within 0.13 meV per atom in nine of ten, but about one magnetic run in fifty ended in another state."}, "notes": ["A learned potential took the relaxation's first steps, and DFT finished it. No distortion of lower symmetry was looked for, except any that an order of spins or orbitals brings, so the crystal may be unstable against one.", "The hull is built from a list of measured and predicted phases of these elements, in the same method. Most of those were relaxed by a learned potential and then loosely by DFT, which in a few left the potential's cell as it was.", "The states at the Fermi level are averaged over about 0.1 eV.", "A label such as Zn1 counts that element's sites, in the structure's order.", "The formation energy is relative to fcc Sr (ferromagnetic in r²SCAN, unlike the real metal; the moments lower that metal by about 8 meV per Sr atom), fcc Ca and hcp Zn.", "Our list of phases has no other structure of this formula, so none was compared."], "values": {"formation_energy_eV_per_atom": -0.201, "energy_above_hull_meV_per_atom": 42, "cohesive_energy_eV_per_atom": 1.93, "band_gap_eV": 0.0, "states_at_fermi_level_per_eV_per_atom": 0.68, "unenhanced_sommerfeld_coefficient_mJ_per_K2_per_mol_of_atoms": 1.61, "density_g_per_cm3": 3.88, "volume_Å3_per_atom": 25.95, "magnetic_order": "none", "dimensions_of_bonding": 3, "is_polar": false, "nearest_neighbours_Å": {"Ca–Zn": 3.15, "Sr–Zn": 3.36}, "neighbours": {"Sr": "8 Zn at 3.36 Å, 4 Sr at 3.74 Å and 2 Ca at 3.79 Å", "Ca": "8 Zn (4 at 3.15 and 4 at 3.19 Å), 5 Ca (1 at 3.57 and 4 at 3.74 Å) and 1 Sr at 3.79 Å", "Zn1": "8 Ca at 3.19 Å", "Zn2": "4 Ca at 3.15 Å and 4 Sr at 3.36 Å"}, "shortest_distances_of_other_pairs_Å": {"Zn–Zn": 3.49}, "lowest_mixture_of_other_formulas": [{"formula": "CaZn2", "space_group": "Imma", "share_of_atoms": 0.5, "formation_energy_eV_per_atom": -0.318, "structure_is_from": "the Materials Project"}, {"formula": "CaZn", "space_group": "Pnma", "share_of_atoms": 0.333, "formation_energy_eV_per_atom": -0.252, "structure_is_by_analogy": true}, {"formula": "Sr", "share_of_atoms": 0.167}], "energy_above_that_mixture_meV_per_atom": 42}, "structure": {"cell": {"a": 3.739, "c": 11.138}, "sites": [["Sr", "1a", 0, 0, 0], ["Ca", "2g", 0, 0, 0.3399], ["Zn", "1d", 0.5, 0.5, 0.5], ["Zn", "2h", 0.5, 0.5, 0.1863]], "relaxed_in": "r²SCAN", "before_relaxation": {"source": "a calculated one from the Alexandria database", "space_group": "P4/mmm", "cell": {"a": 3.765, "c": 11.193}, "sites": [["Sr", "1a", 0, 0, 0], ["Ca", "2g", 0, 0, 0.3404], ["Zn", "1d", 0.5, 0.5, 0.5], ["Zn", "2h", 0.5, 0.5, 0.1846]]}}, "notes_on_the_results": {"notes": ["The relaxed crystal is itself among the listed phases, one from Alexandria.", "No lower state came from starting with parallel or opposed spins."]}, "run_times": {"relaxation_and_ground_state": ["The learned potential PET-MAD, first guess at the structure, which DFT may not use (6 atoms): 14 s on 4 vCPUs (Intel Xeon).", "r²SCAN single point, 13 runs: from 6 s (6 atoms, 196 k-points, light settings) to 19 s (12 atoms, 98 k-points, spin-polarised, light settings) on 4 vCPUs (AMD EPYC), summing to 2.5 min.", "r²SCAN relaxation (6 atoms, 256 k-points, 5 steps): 19 s on 4 vCPUs (AMD EPYC).", "r²SCAN relaxation (6 atoms, 588 k-points, 4 steps): 9 s on 16 vCPUs (AMD EPYC).", "r²SCAN single point with band energies (6 atoms, 288 k-points, bands at 149 k-points): 17 s on 4 vCPUs (AMD EPYC).", "Together these used 16 vCPU-minutes."]}}